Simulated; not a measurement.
{"formula": "Gd2CoGe2", "space_group": "C2/m", "property": "orbital make-up of the electronic states", "method": {"name": "r²SCAN, with Löwdin's projections of the states", "program": "our DFT code", "known_error": "In our tests on 61 crystals, our DFT code and VASP agreed within 0.05 eV on a centre and 1 point on a share nine times in ten, but another choice of orbitals often changes a share by 10 to 60% of itself, and typically moves a centre by 0.1 eV, or by 0.3 for an early metal's d and 0.7 for a metal's p."}, "notes": ["Our DFT code projects the states on free atoms' orbitals, made orthogonal by Löwdin's method, and our own script averages over energy, so counts and shares are approximate.", "A shell's centre is the mean energy of the middle 80% of its filled states, over all its element's atoms, and its marks are the means around their 10% and 90% points. Its count includes its share of the bonds, so a formally empty shell has one too.", "r²SCAN puts Gd's filled 4f states about 3 eV too high, and its empty ones too low.", "Energies are from the Fermi level, and states are counted down to −12 eV, or −17 for Gd 5d, Ge 4s and Ge 4p. A shell may have gaps between its marks, so its centre is a mean and needn't be a level. Weight in a distant band can pull a mark far out, and the centre too.", "Densities of states are of both spins, and are converged to about 5%, except beside narrow peaks and in dips. Those at the Fermi level are averaged over about 0.1 eV, so beside a steep edge they take in its tail.", "The rest of the states lies in shells that aren't named, such as most elements' outer s, or in no orbital, as between the atoms. Most metals' empty p shells aren't projected on, so their neighbours' counts and shares take in part of that weight.", "The d shell of Gd is wide enough to take in part of the neighbours' states, so its weight in the filled states and at the Fermi level can be too high.", "These states are calculated without spin–orbit coupling, which would split Gd 4f.", "The remaining notes are on the crystal's structure and ground state.", "r²SCAN can give a metal moments that are too large, or that the real one lacks, and can choose the wrong order."], "values": {"filled_shells": {"Gd 5d": {"electrons_per_atom": 2.2, "centre_eV": -2.2, "lower_mark_eV": -7.3, "upper_mark_eV": -0.4}, "Gd 4f": {"electrons_per_atom": 7.0, "centre_eV": -5.09, "lower_mark_eV": -5.2, "upper_mark_eV": -5.0}, "Co 3d": {"electrons_per_atom": 7.8, "centre_eV": -2.02, "lower_mark_eV": -3.5, "upper_mark_eV": -0.6}, "Ge 4s": {"electrons_per_atom": 1.3, "centre_eV": -8.68, "lower_mark_eV": -9.9, "upper_mark_eV": -5.5}, "Ge 4p": {"electrons_per_atom": 3.0, "centre_eV": -2.59, "lower_mark_eV": -4.9, "upper_mark_eV": -0.8}}, "states_at_the_fermi_level_per_eV_per_atom": 0.54, "mean_states_per_eV_per_atom_in_ranges_from_the_fermi_level": {"−1.5 to 0 eV": 0.85, "−0.3 to 0 eV": 0.63, "0 to 0.3 eV": 0.39, "0 to 1.5 eV": 0.53}, "shares_at_the_fermi_level_percent": {"Co 3d": 39, "Gd 5d": 38, "Ge 4p": 16, "Gd 4f": 1, "Ge 4s": 1, "the rest": 4}, "states_at_the_fermi_level_per_eV_per_atom_of_its_element": {"Gd 5d": 0.52, "Gd 4f": 0.02, "Co 3d": 1.05, "Ge 4s": 0.013, "Ge 4p": 0.21}}, "structure": {"cell": {"a": 10.622, "b": 4.243, "c": 10.345, "beta": 119.15}, "sites": [["Gd", "4i", 0.0039, 0, 0.3293], ["Gd", "4i", 0.1865, 0, 0.0994], ["Co", "4i", 0.2748, 0, 0.6269], ["Ge", "4i", 0.3471, 0, 0.4315], ["Ge", "4i", 0.4954, 0, 0.1283]], "relaxed_in": "r²SCAN", "starting_structure": "a calculated one from the Open Quantum Materials Database"}, "ground_state": {"method": "r²SCAN", "program": "our DFT code", "energy_above_hull_meV_per_atom": 0, "magnetic_order": "ferrimagnetic", "kind_of_order_is_decided_in_this_method": null}, "notes_on_the_results": {"notes": ["Within 1.5 eV of the Fermi level the density of states, per eV and atom and averaged over about 0.1 eV, is highest (1.26) at −0.95 eV. Within 1.5 eV of the Fermi level it is lowest (0.21) at +0.45 eV.", "The remaining notes are on the crystal's structure and ground state.", "The search for the ground state also went on from the structure and moments of another calculation of this crystal, which had ended lower than its usual starts, and whose times aren't counted here. That calculation began from its own structure, in space group C2/m, which may have been a measured one.", "Another kind of magnetic order may lie about as low."]}, "run_times": {"this_property": ["Our DFT code, r²SCAN single point with density of states (10 atoms, 9×9×9 k-mesh, 17×17×17 k-mesh for the density of states, spin-polarised): 8.8 min on 16 vCPUs (Intel Xeon)."]}}